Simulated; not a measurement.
{"formula": "Fe4Ni15Ir", "space_group": "P4/mmm", "property": "magnetic ground state among collinear orders", "method": {"name": "r²SCAN", "program": "dft", "known_error": "On metals of V to Ni other than oxides and halides in our tests, it told rightly whether a magnet has a net moment or is an antiferromagnet in 82 of 96, made strong magnets' net moments 14% too large on average, and gave moments to 13 of 22 that have no magnetic order. Its competing phases and elements may have used any of our builds. Put on one zero, their energies agreed within 0.13 meV per atom in nine of ten, but about one magnetic run in fifty ended in another state."}, "notes": ["The moments are spins alone, and a site's is that within a sphere whose radius is about 0.4 of its atom's shortest bond.", "A label such as Fe1 counts that element's sites, in the structure's order.", "The values with spin–orbit coupling rest on a further run, with no atom moved and the spins started along c. All the others leave it out.", "Moments that are too large can reverse the polarisation's sign, as they do in iron.", "r²SCAN puts the magnetic metals Cr, Fe and Co too low in energy beside many of their compounds, so one that has been made can seem unstable, most of all where that element is among its competing phases.", "In our tests r²SCAN made most magnetic metals' net moments too large, a few by over half. A weak moment can be several times too large, and even a large one may not be real.", "The magnetic orders were compared without spin–orbit coupling, which is strong on Ir, and can change which is lowest."], "caution": "Some of these results are doubtful; see the notes after them.", "structure": {"cell": {"a": 3.531, "c": 17.675}, "sites": [["Fe", "2g", 0, 0, 0.2037], ["Fe", "2g", 0, 0, 0.4011], ["Ni", "1c", 0.5, 0.5, 0], ["Ni", "2e", 0, 0.5, 0.5], ["Ni", "2h", 0.5, 0.5, 0.2029], ["Ni", "2h", 0.5, 0.5, 0.4011], ["Ni", "4i", 0, 0.5, 0.1043], ["Ni", "4i", 0, 0.5, 0.3022], ["Ir", "1a", 0, 0, 0]], "relaxed_in": "r²SCAN", "starting_structure": "a calculated one from the Alexandria database"}, "values": {"magnetic_order": "ferromagnetic", "kind_of_order_is_decided_in_this_method": true, "net_moment_μB_per_formula_unit": 24.49, "magnetisation_T": 1.3, "site_moments_μB": {"Fe1": 3.18, "Fe2": 3.2, "Ni1": 0.82, "Ni2": 0.81, "Ni3": 0.85, "Ni4": 0.79, "Ni5": 0.85, "Ni6": 0.81, "Ir": 0.77}, "spin_polarisation_at_fermi_level_percent": -59, "with_spin_orbit": {"sizes_of_spin_moments_μB": {"Fe": 3.17, "Ni": 0.78, "Ir": 0.69}, "net_spin_moment_μB_per_formula_unit": 23.72}, "without_it_on_the_same_k_points": {"sizes_of_spin_moments_μB": {"Fe": 3.17, "Ni": 0.79, "Ir": 0.74}, "net_spin_moment_μB_per_formula_unit": 23.87}, "list_of_orders": [{"order": "parallel spins", "energy_meV_per_magnetic_atom": 0}, {"order": "spins opposed in none of the Fe1–Fe2 pairs at 3.49 Å, none of the Fe2–Fe2 pairs at 3.49 Å, none of the Fe1–Fe1 pairs at 3.53 Å and all at 7.20 Å", "energy_meV_per_magnetic_atom": 15.1}, {"order": "spins opposed in none of the Fe1–Fe2 pairs at 3.49 Å, all of the Fe2–Fe2 pairs at 3.49 Å, none of the Fe1–Fe1 pairs at 3.53 Å and none at 7.20 Å", "energy_meV_per_magnetic_atom": 24}, {"order": "spins opposed in all of the Fe1–Fe2 pairs at 3.49 Å, none of the Fe2–Fe2 pairs at 3.49 Å, none of the Fe1–Fe1 pairs at 3.53 Å and none at 7.20 Å", "energy_meV_per_magnetic_atom": 50}]}, "ground_state": {"method": "r²SCAN", "program": "dft", "energy_above_hull_meV_per_atom": 16}, "notes_on_the_results": {"notes": ["By their coarse meshes of k-points, the list's energies can be several meV off.", "The polarisation is averaged over about 0.1 eV, and is negative since it favours the minority spin.", "This is the lowest state found from 27 collinear starts. The list's distances and energies, per Fe or Ni atom, are from rougher runs with fewer k-points, on the structure relaxed from parallel spins. With the two compared states relaxed and with the full k-points, the best other state lies 13.4 meV per Fe or Ni atom higher. The list leaves out further states, from +39 up."]}}